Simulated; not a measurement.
{"formula": "SrHg2Sn2", "space_group": "C2/m", "property": "optical response and colour of a metal", "method": {"name": "r²SCAN", "program": "dft", "known_error": "In our tests on 21 metals, its reflectance near 633 nm missed the measured one by 4 percentage points in the median, but by 19 to 28 in copper, TiN and AuAl₂, and in an earlier test by 38 in VN."}, "notes": ["The spectrum is that of independent particles, without local fields or spin–orbit coupling. The free electrons' damping isn't calculated, but taken as 0.1 eV. The transitions between bands are smeared by 0.1 eV, and their lifetimes, which would smooth peaks and dips, are left out.", "A reflectance is a flat surface's at normal incidence, and the colour is that of its mirror reflection in daylight. They and ε are means over polarisations. The film is free-standing and has that mean ε, and the sunlight is AM1.5G. The sphere is far smaller than the wavelength, and a value for a range is a mean over photon energy.", "The lowest plasmon is taken as the first energy at which ε₁ rises through zero with an ε₂ under 2, or under 5 if that zero is sharp. The strongest peak of energy loss can lie far higher. Over 8 eV ε₁ often grazes zero, so the plasmon can be many eV wide, and another zero could have counted. Its energy hasn't been tested against measurement."], "caution": "The crystal's structure or ground state is in some doubt; see the notes after the results.", "structure": {"cell": {"a": 12.843, "b": 4.949, "c": 10.102, "beta": 118.07}, "sites": [["Sr", "4i", 0.1753, 0, 0.2154], ["Hg", "4i", 0.1554, 0, 0.8563], ["Hg", "4i", 0.3909, 0, 0.5923], ["Sn", "4i", 0.1253, 0, 0.5565], ["Sn", "4i", 0.4381, 0, 0.0901]], "relaxed_in": "r²SCAN", "starting_structure": "a calculated one from the Materials Project"}, "values": {"unscreened_plasma_energy_of_free_electrons_eV": 2.95, "least_unscreened_plasma_energy_over_polarisations_eV": 2.55, "polarisation_of_plasmon_and_onset": "in the direction in which the crystal conducts best", "lowest_plasmon_eV": 10.83, "interband_onset_eV": null, "reflectance_percent": {"450 nm": 62, "550 nm": 59, "633 nm": 61, "650 nm": 61}, "permittivity_at_633_nm": {"ε1": -3.8, "ε2": 28}, "interband_ε2": {"0.5 eV": 32, "0.75 eV": 30, "1 eV": 29, "1.25 eV": 33, "1.5 eV": 35, "2 eV": 26, "3 eV": 15, "5 eV": 4.1}, "plasmonic_quality_−ε1/ε2_at_633_nm": 0.14, "colour_CIELAB": {"L*": 82, "a*": 1, "b*": -2, "C*": 2}, "sunlight_absorbed_by_an_opaque_piece_percent": 40, "daylight_through_a_10_nm_film_percent": 17, "width_of_hyperbolic_range_eV": 0.0, "absorption_of_a_small_sphere_in_water_um2_per_um3": {"400 to 700 nm": 12, "700 to 1350 nm": 3.6}, "mean_interband_ε2_from_800_to_2500_nm": 32}, "ground_state": {"method": "r²SCAN", "program": "dft", "energy_above_hull_meV_per_atom": 0, "magnetic_order": "none"}, "notes_on_the_results": {"notes": ["The free electrons' plasma energy is 2.95 eV (3.2 along b, 3.0 at 49° from c and 2.6 at 21° from a). The plasmon is given for light polarised in the direction in which the crystal conducts best. That polarisation's ε₁ first rises through zero at 0.65 eV, but with an ε₂ of 44 that is too damped to count as a plasmon. The lowest zero that is sharp, or has little loss, is the plasmon at 10.83 eV.", "Up to 8 eV, the mean ε₂ of the transitions between bands has a local peak of 36 at 1.6 eV. For light polarised in the direction in which the crystal conducts best, the ε₂ of the transitions between bands is already over 1 at 0.3 eV, the lowest energy that is looked at, so no onset is given. A clear window, in which it stays under 1 just above the plasmon, is looked for only where the plasmon lies under 5 eV.", "At 633 nm, by axis, ε is −13 + 33i nearly perpendicular to the bc plane, −2.7 + 26i at 4° from c and 4.4 + 24i along b. Depending on the polarisation, the reflectance runs from 54 to 68%, a contrast of 15 points by the unrounded values.", "The absorption of a small sphere of it in water has no strong, clear peak between 0.5 and 5 eV, but rises to 123 μm² per μm³ by 5 eV. The sphere's plasmon needs ε₁ near −3.5 and a small ε₂.", "From 1.48 eV to 2.31 eV, ε₁ is negative for one polarisation and positive for another, and that is the widest of several such stretches. But to count as hyperbolic it has to be larger in size than ε₂ in both, and no such range is 0.05 eV wide. Within that stretch it comes nearest at 2.08 eV, where ε is −12 + 27i perpendicular to the bc plane and 4.9 + 24i along b.", "The remaining notes are on the crystal's structure and ground state.", "Learned potentials relaxed some other structures of this formula and put them higher, and DFT didn't calculate them, so one may still be lower."]}, "run_times": {"this_property": ["r²SCAN single point with independent-particle optics (10 atoms, 240 k-points, 88 empty bands): 17 min on 16 vCPUs (AMD EPYC)."]}}